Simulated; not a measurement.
{"title": "Selective deposition: binding and first reactions of aniline on bare C54-TiSi₂(001)", "notation": "A star marks what is bound to the surface.", "series": [{"series": "Selective deposition: aniline on each surface", "what_changes": "the surface"}, {"series": "Selective deposition: each inhibitor on bare C54-TiSi₂(001)", "what_changes": "the inhibitor"}], "method": {"slab": "The slab was cut from the bulk crystal, with 4 atomic layers. The lowest 2 are held at the bulk's places. For this record DFT relaxed all but the 48 held atoms of the slab's 96 (Ti₃₂Si₆₄), in a periodic cell of 12.55 by 12.62 Å at 98° (1.57 nm²) that is 27.5 Å high.", "dft": "Plane-wave PAW DFT, with a cutoff of 510 eV (around which the plane waves fade out), a 3×3 mesh of k-points centred on Γ, Gaussian smearing of 0.2 eV and a dipole correction. Each gas is one molecule in a box, at the same cutoff. Structures were converged on r²SCAN+rVV10's own forces, to 0.03 eV/Å unless a doubt says otherwise, by our optimiser, in which a learned potential only chooses the next point. Each energy is then a single point with a search for lower electronic states, magnetic ones included. The values in optB88-vdW, rev-vdW-DF2 and RPBE are such single points on r²SCAN+rVV10's structures, and not those methods' own minima or saddles. RPBE has no dispersion term, so can put a state that dispersion binds, as it does a large adsorbed molecule, far too high.", "search_for_poses": "Poses of the whole molecule were proposed by the learned potential PET-MAD-S 1.6.0 and another learned potential, from 240 starts and by brief heating. DFT relaxed 6 of the lowest. The bound state is the lowest that stayed whole, of those and of the reactions' own starts, and a lower one may exist.", "search_for_reactions": "The sorts of reaction were chosen by rule, from the molecule's groups and the face's sites. Each was searched with the potential PET-MAD (PET-MAD-S 1.6, learned from r²SCAN without spin), with D3(BJ) added, from many docked starts at a few sites of each kind and from the lowest poses, by climbing from half-made bonds and by driving them. DFT followed the likeliest paths of the likeliest sorts, going by their tops and by how firmly their products are held. A product is its own path's, and a lower one may lie at another site. A saddle has a negative curvature in DFT, and was followed down on both sides. No barrier was searched for between the gas, the bound state and a path's own start. A lower path, or another reaction altogether, may exist.", "warnings": "The optimiser's points go through the program's interface for dynamics, which can warn of a trajectory's energy whenever the search jumps to an unrelated structure. A real change of electronic state at a given structure shows against its single point, and is then listed as a doubt.", "states": "All of these are r²SCAN+rVV10's, unless a key names another method. An atom's number is its place in the cell, and a bonded neighbour is any atom within about 1.3 times the sum of the covalent radii, which at a saddle can be a mere contact. Energies count from the surface before the step, with any arriving gas far away. An imaginary wavenumber is from DFT's curvature along a direction that the optimiser's model gave, so its size is a lower limit. Where a molecule has no bound empty level, its LUMO is a state of its box. A d band's centre is taken from 10 eV below the Fermi level to 5 eV above. The dipole is the whole cell's, and is positive where its positive end is on top. Lists of vibrations hold the other atoms still, and so can give a smaller imaginary one. Positions are those of the molecule and the atoms that hold it, with the vacuum along +z."}, "known_errors": ["This method's transition states missed our check against measurements: r²SCAN+rVV10 put 18 of 19, mostly of small molecules on silicon and metals, lower against the gas than experiments do, and was off by 0.38 eV on average (76% of their mean size, or 3.7 decades in a rate at 250 °C), and rev-vdW-DF2 by 0.30 eV (59%). A second check judged r²SCAN+rVV10's mean errors by pass marks that we fixed beforehand. Its measurements are mostly of small molecules, and its desorptions mostly of weakly bound ones, near 200 K. The 55 free-energy barriers to desorption from metals were 22% off, mostly too high, which passes, but is no better than guessing one value for all (rev-vdW-DF2 was 30% off, mostly too low, and misses). Without Au and Ag r²SCAN+rVV10's error is 32%, which would miss. The 31 on bare oxides and graphite were 18% off, which passes (rev-vdW-DF2 was 29% off, and misses). The 20 prefactors of desorption were 1.5 decades off, mostly too high, which only just passes, but is no better than guessing one value for all. The 16 free-energy barriers to a first reaction on metals were 26% off, mostly too low, which misses (rev-vdW-DF2 was 26% off, mostly too low, and misses). The 14 free-energy barriers to a layer's decomposition on metals were 51% off, mostly too high, which misses, and is no better than guessing one value for all (rev-vdW-DF2 was 50% off, and misses). The worst was four times too high, in a perfect layer that left its fragments no free site, and 3 more layers gave no value. The 10 chances that a precursor reacts at a collision were 4.2 decades off, too high in 8, which misses, and is no better than guessing one value for all (rev-vdW-DF2 was 4.0 decades off, too high in 8, and misses). About half of those references are our estimates from the dose that saturates a face, whereas the calculation is for its best site. The 12 chances that H₂ or CH₄ reacts at a collision with a metal were 1.6 decades off, too high in 12, which passes (rev-vdW-DF2 was 1.0 decades off, too high in 10, and passes). The 43 full layers' densities were 27% off, which misses. On metals the outcome was right for 42 of 43 molecules that react on heating, and 18 of 27 that leave whole, which misses. Another 5 of its slowest cases hadn't ended. No rate was checked for a precursor of Mo, Ru or Hf, on a native oxide, or for any precursor on a layer.", "In r²SCAN+rVV10, 39 bound states moved by 0.02 eV on average (1% of the binding), and by 0.2 eV at most. The tops of 34 fastest reactions moved by 0.11 eV (11% of the barrier): four were lower by 0.1 to 0.5 eV, and three were higher, the worst by 0.8 and 1.2 eV. Once a slower reaction's top fell by 0.5 eV, which made it the fastest. Both searches share their potentials and their rules for sites, so they can miss the same path.", "Outside the rates, energies are electronic ones, extrapolated to no smearing, with no zero-point, thermal or entropy terms and no spin–orbit coupling. They hold for this slab and coverage, and the slab's size wasn't varied for this case.", "The face is one ideal slab, without steps, defects or impurities other than any that its description names, and it carries one such molecule in each cell.", "These are calculated steps on ideal slabs, and no forecast of whether or where a film grows, even where the methods agree. A rule that we built on such steps called 22 of 50 published cases of selective deposition rightly (44%), where always saying “no selectivity” gets 25.", "The TiSi₂(001) slab isn't in its lowest form. The values here count from the slab as it was prepared, unless they say otherwise. We didn't test whether a state has taken a lower form."], "doubts": ["Some of these results are doubtful; see the notes after them."], "binding": {"value": {"quantity": "adsorption energy, which is negative where it binds. With its sign turned it's the barrier to desorption, if none lies in the way of adsorption", "eV": {"r²SCAN+rVV10": -1.75, "optB88-vdW": -1.71, "rev-vdW-DF2": -1.53, "RPBE": -0.14}, "agreement": "The slab's 3 methods with dispersion agree on the sign, and span 0.22 eV, or 13% of r²SCAN+rVV10's value. RPBE, without dispersion, has the same sign as r²SCAN+rVV10."}, "relaxed_poses_above_the_lowest_in_r²SCAN+rVV10_eV": "0.00, 0.00, 0.12, 0.13, 0.18, 0.22. These are the relaxations' own energies, before any search for a lower magnetic state.", "held_by": "1 bond between its N and the face's Ti", "shortest_distances_Å": {"its N to the face's Ti": 2.3}, "states": {"the surface alone": {"bonded_neighbours_Å": {"Ti76": "8 Si at 2.51 to 2.85", "Ti79": "8 Si at 2.51 to 2.86"}, "bader_charges_e": {"Ti76": 1.23, "Ti79": 1.23}, "work_function_eV": 3.84, "d_band_centres_from_the_fermi_level_eV": {"Ti76": 0.67, "Ti79": 0.67}, "dipole_e_Å": 0.05}, "the free molecule": {"bonded_neighbours_Å": {"N97": "H104 1.01, H105 1.01, C98 1.39", "C100": "H107 1.08, C99 1.39, C101 1.39"}, "bader_charges_e": {"N97": -1.15, "C100": -0.01}, "homo_lumo_gap_eV": {"r²SCAN+rVV10": 4.29}}, "the bound molecule": {"bonded_neighbours_Å": {"Ti76": "Si60 2.57, Si96 2.62, Si67 2.62, Si91 2.63, Si84 2.73, Si82 2.76, Si92 2.79", "Ti79": "N97 2.30, Si87 2.53, Si88 2.56, Si63 2.58, Si69 2.65, Si83 2.69, Si95 2.75, Si92 2.93", "N97": "H104 1.02, H105 1.02, C98 1.43, Ti79 2.30", "C100": "H107 1.09, C101 1.40, C99 1.40"}, "bader_charges_e": {"Ti76": 1.27, "Ti79": 1.33, "N97": -1.19, "C100": -0.12, "sum over the atoms from the gas": -0.03}, "work_function_eV": 3.35, "dipole_e_Å": 0.46}}, "vibrations": {"method": "r²SCAN+rVV10, harmonic, with imaginary wavenumbers written as negative", "moving_atoms": "C6H7N", "zero_point_energy_less_the_reactants_eV": 0.05, "wavenumbers_per_cm": [3522, 3407, 3188, 3173, 3159, 3150, 3123, 1621, 1614, 1613, 1513, 1487, 1377, 1358, 1239, 1193, 1170, 1141, 1074, 1040, 1017, 992, 970, 965, 902, 843, 806, 761, 700, 627, 550, 537, 514, 408, 368, 321, 186, 123, 90, 79, 58, 45]}, "positions_Å": "Si60 5.37 9.90 10.32; Si67 6.29 7.32 10.31; Ti76 5.89 8.68 12.52; Ti79 1.23 7.10 12.50; Si82 4.98 11.29 12.42; Si84 8.55 8.09 12.41; Si91 6.42 6.11 12.37; Si92 3.17 9.29 12.29; Si96 7.70 10.58 12.47; N97 1.74 7.08 14.74; C98 2.87 7.86 15.14; C99 4.15 7.34 14.98; C100 5.27 8.16 15.20; C101 5.10 9.48 15.61; C102 3.81 9.97 15.82; C103 2.71 9.17 15.58; H104 0.89 7.37 15.23; H105 1.88 6.09 14.90; H106 4.29 6.32 14.65; H107 6.26 7.73 15.10; H108 5.96 10.11 15.77; H109 3.67 11.00 16.14; H110 1.71 9.57 15.70"}, "reactions": [{"sort": "scission of its N–H bond", "equation": "aniline → NHPh* + H*, by N–H scission, with further changes of bonds", "reacting_bonds": {"where_the_path's_search_began": "over one Ti atom", "bonds_to_break": ["N97–H104"], "pairs_that_the_search_drew_together": ["H104–Ti77", "N97–Ti77"]}, "outcome": "One saddle was found on the path.", "doubts": ["Some of these results are doubtful; see the notes after them."], "values": [{"quantity": "barrier, from the bound molecule to the highest saddle", "eV": {"r²SCAN+rVV10": 1.04, "optB88-vdW": 1.01, "rev-vdW-DF2": 0.96, "RPBE": 1.05}, "agreement": "The slab's 3 methods with dispersion span 0.08 eV, or 8% of r²SCAN+rVV10's value."}, {"quantity": "energy of the highest saddle, from the reactants apart", "eV": {"r²SCAN+rVV10": -0.71, "optB88-vdW": -0.7, "rev-vdW-DF2": -0.56, "RPBE": 0.9}, "agreement": "The slab's 3 methods with dispersion agree on the sign, and span 0.15 eV, or 21% of r²SCAN+rVV10's value. RPBE, without dispersion, has the opposite sign to r²SCAN+rVV10."}, {"quantity": "reaction energy with all the products on the surface, from the reactants apart", "eV": {"r²SCAN+rVV10": -1.74, "optB88-vdW": -1.72, "rev-vdW-DF2": -1.55, "RPBE": -0.01}, "agreement": "The slab's 3 methods with dispersion agree on the sign, and span 0.19 eV, or 11% of r²SCAN+rVV10's value."}], "states": [{"state": "the path's start", "is": "a minimum", "energy_eV": -1.6, "lengths_Å": {"N97–H104": 1.02, "H104–Ti77": 2.74, "N97–Ti77": 2.31}, "bonded_neighbours_Å": {"Ti77": "N97 2.31, Si61 2.58, Si70 2.63, Si94 2.63, Si91 2.65, Si85 2.75, Si87 2.78, Si93 2.83", "N97": "H104 1.02, H105 1.02, C98 1.44, Ti77 2.31", "H104": "N97 1.02"}, "bader_charges_e": {"Ti77": 1.33, "N97": -1.18, "H104": 0.4, "sum over the atoms from the gas": -0.05}, "work_function_eV": 3.35, "dipole_e_Å": 0.47, "other_bonds_since_the_reactants": "Ti56–Si81, Si66–Si81, Si86–Si89, Si87–Si92 and Si88–Si90 formed, and Si66–Si90, Ti73–Si90, Ti77–Si81, Si81–Si93, Si82–Si94, Si84–Si96 and Si86–Si90 parted"}, {"state": "the saddle", "is": "a saddle", "energy_eV": -0.71, "lengths_Å": {"N97–H104": 1.41, "H104–Ti77": 2.03, "N97–Ti77": 2.16}, "imaginary_wavenumber_per_cm": 1068, "bonded_neighbours_Å": {"Ti77": "H104 2.03, N97 2.16, Si61 2.60, Si70 2.65, Si91 2.66, Si94 2.71, Si87 2.75, Si85 2.79, Si93 2.82", "N97": "H105 1.02, C98 1.41, Ti77 2.16", "H104": "Si94 1.76, Ti77 2.03"}, "bader_charges_e": {"Ti77": 1.39, "N97": -1.2, "H104": -0.07, "sum over the atoms from the gas": -0.61}, "work_function_eV": 3.6, "dipole_e_Å": 0.25, "other_bonds_since_the_reactants": "Ti56–Si81, Si66–Si81, Ti73–C100, Si86–Si89, Si87–Si92, Si88–Si90 and Si94–H104 formed, and Si66–Si90, Ti73–Si90, Ti77–Si81, Si81–Si93, Si81–Si94, Si82–Si94, Si84–Si96 and Si86–Si90 parted"}, {"state": "the path's end", "is": "a minimum", "energy_eV": -1.74, "lengths_Å": {"N97–H104": 2.82, "H104–Ti77": 3.34, "N97–Ti77": 2.02}, "bonded_neighbours_Å": {"Ti77": "N97 2.02, Si61 2.62, Si70 2.65, Si91 2.69, Si87 2.73, Si94 2.78, Si93 2.83, Si85 2.85", "N97": "H105 1.02, C98 1.37, Ti77 2.02", "H104": "Si94 1.59, Ti74 2.01"}, "bader_charges_e": {"Ti77": 1.44, "N97": -1.28, "H104": -0.71, "sum over the atoms from the gas": -1.35}, "work_function_eV": 3.76, "dipole_e_Å": 0.12, "other_bonds_since_the_reactants": "Ti56–Si81, Si66–Si81, Ti73–C100, Ti74–H104, Si86–Si89, Si87–Si92, Si88–Si90 and Si94–H104 formed, and Si66–Si90, Ti73–Si90, Ti77–Si81, Si81–Si93, Si81–Si94, Si84–Si96 and Si86–Si90 parted"}], "vibrations_at_its_top": {"method": "r²SCAN+rVV10, harmonic, with imaginary wavenumbers written as negative", "moving_atoms": "C6H7NSiTi", "zero_point_energy_less_the_reactants_eV": -0.16, "wavenumbers_per_cm": [3454, 3192, 3177, 3162, 3143, 3114, 1591, 1577, 1499, 1462, 1370, 1337, 1258, 1245, 1184, 1169, 1162, 1117, 1076, 1032, 1014, 977, 938, 893, 838, 826, 759, 708, 680, 621, 559, 520, 436, 428, 387, 312, 265, 244, 218, 187, 169, 160, 148, 125, 97, 70, 60, -1070]}, "positions_Å": {"the saddle": "Ti73 0.34 2.49 12.55; Ti77 4.95 4.00 12.56; Si94 5.72 1.41 12.38; N97 4.36 3.27 14.50; C98 3.19 2.69 15.00; C99 1.95 3.35 14.87; C100 0.75 2.68 15.15; C101 0.78 1.36 15.63; C102 2.00 0.75 15.87; C103 3.19 1.40 15.55; H104 4.79 2.27 13.60; H105 5.14 3.10 15.14; H106 1.95 4.41 14.68; H107 -0.19 3.23 15.11; H108 -0.15 0.84 15.83; H109 2.03 -0.25 16.29; H110 4.14 0.90 15.71", "the path's end": "Ti73 0.38 2.51 12.58; Ti74 4.13 -0.86 12.41; Ti77 4.97 4.00 12.57; Si94 5.88 1.38 12.33; N97 4.40 3.34 14.40; C98 3.26 2.74 14.88; C99 2.00 3.38 14.77; C100 0.81 2.70 15.09; C101 0.85 1.40 15.58; C102 2.09 0.82 15.84; C103 3.27 1.48 15.50; H104 4.85 0.76 13.36; H105 5.22 2.91 14.83; H106 1.98 4.46 14.65; H107 -0.13 3.25 15.08; H108 -0.06 0.87 15.81; H109 2.15 -0.17 16.29; H110 4.23 1.00 15.69"}, "notes_on_the_results": {"doubts": ["By the path's start, Si66–Si90, Si81–Si93, Si82–Si94, Si84–Si96 and Si86–Si90 parted too. The energies include that.", "By the path's end, Si94–H104 formed, and Si81–Si94 parted too. The energies include that."]}}, {"sort": "scission of one of its C–H bonds", "equation": "aniline → C₆H₆N* + H*, by C–H scission", "reacting_bonds": {"where_the_path's_search_began": "at a C bonded to two C and one H, over one Si atom", "bonds_to_break": ["C103–H110"], "pairs_that_the_search_drew_together": ["H110–Si88", "C103–Si88"]}, "outcome": "One saddle was found on the path. DFT relaxed another start to a lower form of the product than the path's end, and that gives the reaction energy. No way to it was joined.", "values": [{"quantity": "barrier, from the bound molecule to the highest saddle", "eV": {"r²SCAN+rVV10": 1.38, "optB88-vdW": 1.42, "rev-vdW-DF2": 1.17, "RPBE": 1.18}, "agreement": "The slab's 3 methods with dispersion span 0.25 eV, or 18% of r²SCAN+rVV10's value."}, {"quantity": "energy of the highest saddle, from the reactants apart", "eV": {"r²SCAN+rVV10": -0.37, "optB88-vdW": -0.29, "rev-vdW-DF2": -0.36, "RPBE": 1.04}, "agreement": "The slab's 3 methods with dispersion agree on the sign, and span 0.08 eV, or 22% of r²SCAN+rVV10's value. RPBE, without dispersion, has the opposite sign to r²SCAN+rVV10."}, {"quantity": "reaction energy with all the products on the surface, from the reactants apart", "eV": {"r²SCAN+rVV10": -1.7, "optB88-vdW": -1.61, "rev-vdW-DF2": -1.6, "RPBE": -0.22}, "agreement": "The slab's 3 methods with dispersion agree on the sign, and span 0.10 eV, or 6% of r²SCAN+rVV10's value. RPBE, without dispersion, has the same sign as r²SCAN+rVV10."}], "states": [{"state": "the saddle", "is": "a saddle", "energy_eV": -0.37, "lengths_Å": {"C103–H110": 1.54, "H110–Si88": 1.84, "C103–Si88": 1.97}, "imaginary_wavenumber_per_cm": 1243, "bonded_neighbours_Å": {"Si88": "H110 1.84, C103 1.97, Si92 2.53, Si63 2.56, Si95 2.70, Ti79 2.60, Ti56 2.69, Ti74 2.73, Ti80 2.85", "C103": "C98 1.44, C102 1.44, Si88 1.97", "H110": "Si88 1.84"}, "bader_charges_e": {"Si88": 0.23, "C103": -0.6, "H110": -0.23, "sum over the atoms from the gas": -1.03}, "work_function_eV": 3.38, "dipole_e_Å": 0.43, "other_bonds_since_the_reactants": "Ti74–C102 and Ti80–N97 formed"}, {"state": "the products together on the surface", "bonded_neighbours_Å": {"Si88": "C103 1.94, Si92 2.49, Si63 2.66, Si95 2.66, Ti79 2.63, Ti56 2.74, Ti74 2.85, Ti80 2.90", "C103": "C102 1.41, C98 1.41, Si88 1.94", "H110": "Si87 1.66, Ti79 1.99"}, "bader_charges_e": {"Si88": 0.17, "C103": -0.64, "H110": -0.69}, "work_function_eV": 3.29, "dipole_e_Å": 0.52}]}], "rates": {"about": "Rates are by transition-state theory, from each named method's energies on r²SCAN+rVV10's structures, with a value for each temperature. The spread is the range of the methods' logarithms. rev-vdW-DF2 and optB88-vdW are close kin, so their agreement shows little. Gases are ideal, with their translation, rigid rotation, symmetry number and spin. Calculated vibrations are r²SCAN+rVV10's harmonic ones, of the whole molecule and of the surface's light atoms that it engages. A small imaginary one counts as real, and any under 50 cm⁻¹ is raised to that. Estimated vibrations come from a rule of ours, which turns a gas's rigid motions into soft vibrations and is fitted to calculated ones, so their prefactors are only typical ones. On 919 calculated states, most of them outside that fit, it misses the free energy's thermal part by 12% on average (about 13-fold in a rate at 280 °C), and by far more with bulky ligands, so it's shifted to match a like calculated state where there is one. Every site is taken to cover 0.2 nm², to match the calculated one, to ignore its neighbours and to trap each molecule that strikes it while it's empty. Desorption follows from that by detailed balance. “At once” marks a constant over kT/h, about 10¹³ s⁻¹, where this theory fails and no spread is given. A reaction's rate is how fast an unreacted site is converted for good, if that were its only reaction. A product can fall back until its by-product leaves, or until a further step uses it up, which is assumed to take a second. Only the time that a site spends unreacted is counted, so a rate can exceed that step's. An H atom that splits off an arriving molecule on a metal is assumed not to return. The rate includes the wait for a molecule, so it can't exceed the collisions, and methods that all reach that limit may still differ on the barrier. Tunnelling, other conformers and a weakly bound molecule's free gliding are left out, so the spread isn't the whole error. These are single steps on an ideal face, and not rates of growth.", "celsius": [150, 250, 350, 450], "gas_pressure_Pa": 10, "log10_collisions_with_a_site_per_second": [4.4, 4.4, 4.3, 4.3], "the_whole_molecule": {"vibrations": "calculated", "entropy_of_adsorption_J_per_mol_K_at_250_C_and_1_bar": -185, "desorption": {"log10_prefactor_per_second_at_250_C": 17.8, "arrhenius_activation_energy_eV_at_250_C": {"r²SCAN+rVV10": 1.64, "rev-vdW-DF2": 1.42, "optB88-vdW": 1.6}, "log10_rate_constant_per_second": {"r²SCAN+rVV10": [-1.8, 2.0, 4.5, 6.3], "rev-vdW-DF2": [0.9, 4.1, 6.3, 7.9], "optB88-vdW": [-1.3, 2.4, 4.8, 6.6], "spread": [2.7, 2.1, 1.8, 1.6]}}, "log10_share_of_sites_taken_if_it_did_not_react": {"r²SCAN+rVV10": [0.0, 0.0, -0.4, -2.0], "rev-vdW-DF2": [0.0, -0.2, -2.0, -3.6], "optB88-vdW": [0.0, 0.0, -0.6, -2.3], "spread": [0.0, 0.2, 1.6, 1.6]}}, "reactions": [{"equation": "aniline → NHPh* + H*, by N–H scission, with further changes of bonds", "note": "By r²SCAN+rVV10 at 150 °C its H could return within a second, so its rate holds only if that H is carried off.", "vibrations": "calculated", "over_its_transition_state_from_the_bound_molecule": {"log10_prefactor_per_second_at_250_C": 12.6, "arrhenius_activation_energy_eV_at_250_C": {"r²SCAN+rVV10": 0.86, "rev-vdW-DF2": 0.78, "optB88-vdW": 0.83}, "log10_rate_constant_per_second": {"r²SCAN+rVV10": [2.4, 4.3, 5.6, 6.6], "rev-vdW-DF2": [3.3, 5.0, 6.3, 7.1], "optB88-vdW": [2.7, 4.6, 5.8, 6.8], "spread": [0.9, 0.7, 0.7, 0.5]}}, "log10_reverse_rate_constant_per_second": {"r²SCAN+rVV10": [1.3, 3.6, 5.1, 6.3], "rev-vdW-DF2": [1.8, 4.0, 5.5, 6.6], "optB88-vdW": [1.3, 3.6, 5.1, 6.3], "spread": [0.5, 0.4, 0.4, 0.3]}, "log10_chance_that_a_colliding_molecule_reacts_before_it_leaves": {"r²SCAN+rVV10": [0.0, 0.0, 0.0, -0.2], "rev-vdW-DF2": [0.0, -0.1, -0.3, -0.8], "optB88-vdW": [0.0, 0.0, 0.0, -0.2], "spread": [0.0, 0.1, 0.3, 0.6]}, "log10_rate_per_site_per_second_if_it_were_the_only_reaction": {"r²SCAN+rVV10": [2.4, 4.0, 4.3, 4.1], "rev-vdW-DF2": [3.2, 4.2, 4.0, 3.5], "optB88-vdW": [2.7, 4.2, 4.3, 4.1], "spread": [0.8, 0.2, 0.3, 0.6]}}, {"equation": "aniline → C₆H₆N* + H*, by C–H scission", "note": "By r²SCAN+rVV10 at 250 °C its H could return within a second, so its rate holds only if that H is carried off.", "vibrations": "calculated and estimated", "over_its_transition_state_from_the_bound_molecule": {"log10_prefactor_per_second_at_250_C": 12.6, "log10_rate_constant_per_second": {"r²SCAN+rVV10": [-1.7, 1.0, 2.8, 4.2], "rev-vdW-DF2": [0.8, 3.1, 4.6, 5.7], "optB88-vdW": [-2.2, 0.6, 2.6, 4.0], "spread": [3.0, 2.5, 2.0, 1.7]}}, "log10_rate_per_site_per_second_if_it_were_the_only_reaction": {"r²SCAN+rVV10": [-1.7, 1.0, 2.4, 2.2], "rev-vdW-DF2": [0.8, 2.9, 2.6, 2.1], "optB88-vdW": [-2.2, 0.6, 1.9, 1.7], "spread": [3.0, 2.3, 0.7, 0.5]}}]}, "notes_on_the_results": {"doubts": ["This four-layer slab takes a slight (2×1) distortion, which is calculated and not a measured one.", "The face has rearranged under the bound molecule, in that 3 of its Si–Si and 2 of its Ti–Si bonds parted. The binding includes that, and no barrier to it was searched for."]}, "run_times": ["placing of the adsorbate's starts, by geometry alone: 4 s on 4 vCPUs (Intel Xeon).", "relaxations with a learned potential, and not DFT, 2 runs (110 atoms): 1 to 37 s each on one shared H100.", "anneals by molecular dynamics, and relaxations with a learned potential, and not DFT, 4 runs (110 atoms): 21 to 68 s each on one shared H100.", "search for poses with the learned potential PET-MAD-S 1.6.0 and D3 (110 atoms): 1,289 s on 16 vCPUs (AMD EPYC).", "r²SCAN+rVV10 relaxation, with the learned potential PET-MAD choosing the steps, 10 runs (96 to 110 atoms): 149 to 631 s each on 16 vCPUs (AMD EPYC, Intel Xeon).", "r²SCAN+rVV10 single point, with a search for lower electronic states, 14 runs (96 to 110 atoms): 641 to 1,717 s each on 16 vCPUs (AMD EPYC, Intel Xeon).", "r²SCAN+rVV10 relaxation of a molecule in the DFT code, with the learned potential PET-MAD choosing the steps (14 atoms): 25 s on 8 vCPUs (AMD EPYC).", "r²SCAN+rVV10 single point of a molecule in the DFT code, with a search for lower electronic states (14 atoms): 47 s on 8 vCPUs (AMD EPYC).", "search for the step's paths with the learned potential PET-MAD and D3(BJ), 2 runs (110 atoms): 2,065 to 2,211 s each on 16 vCPUs (AMD EPYC, Intel Xeon).", "r²SCAN+rVV10 search for saddles and their ends in the DFT code, with the learned potential PET-MAD choosing the steps, 3 runs (110 atoms): 2,551 to 10,581 s each on 16 vCPUs (AMD EPYC, Intel Xeon).", "rev-vdW-DF2 single point, with a search for lower electronic states, 4 runs (96 to 110 atoms): 279 to 562 s each on 16 vCPUs (AMD EPYC, Intel Xeon).", "optB88-vdW single point, with a search for lower electronic states, 4 runs (96 to 110 atoms): 262 to 558 s each on 16 vCPUs (AMD EPYC, Intel Xeon).", "RPBE single point, with a search for lower electronic states, 4 runs (96 to 110 atoms): 260 to 549 s each on 16 vCPUs (AMD EPYC, Intel Xeon).", "rev-vdW-DF2 single point of a molecule in the DFT code, with a search for lower electronic states (14 atoms): 17 s on 8 vCPUs (AMD EPYC).", "optB88-vdW single point of a molecule in the DFT code, with a search for lower electronic states (14 atoms): 16 s on 8 vCPUs (AMD EPYC).", "RPBE single point of a molecule in the DFT code, with a search for lower electronic states (14 atoms): 9 s on 8 vCPUs (AMD EPYC).", "rev-vdW-DF2 single points on 3 structures in the DFT code, with a search for lower electronic states, 3 runs (110 atoms): 1,397 to 1,428 s each on 16 vCPUs (AMD EPYC).", "optB88-vdW single points on 3 structures in the DFT code, with a search for lower electronic states, 3 runs (110 atoms): 1,447 to 2,197 s each on 16 vCPUs (AMD EPYC, Intel Xeon).", "RPBE single points on 3 structures in the DFT code, with a search for lower electronic states, 3 runs (110 atoms): 1,390 to 1,449 s each on 16 vCPUs (AMD EPYC).", "r²SCAN+rVV10 force constants by finite differences in the DFT code, 10 runs (96 to 110 atoms): 433 to 7,160 s each on 16 vCPUs (AMD EPYC, Intel Xeon).", "r²SCAN+rVV10 force constants by finite differences in the DFT code (14 atoms): 442 s on 8 vCPUs (AMD EPYC)."]}